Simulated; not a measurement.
{"formula": "La3SiO2N3", "space_group": "Fmm2", "property": "electronic permittivity and Born charges", "method": {"name": "HSE06 perturbation theory, with the ions held, on the structure from r²SCAN", "program": "dft", "known_error": "In our tests of HSE06 on 19 crystals without moments, the electronic permittivity was typically 2% from the measured one, and at worst 35% too low."}, "notes": ["The indices and the reflectance, at normal incidence, hold well below the gap and above the vibrations, and the polarisability is by Clausius and Mossotti's relation. A single permittivity is a mean over directions, and the single index and the reflectance follow from the mean electronic permittivity. The principal indices are listed lowest first, and the birefringence is their spread.", "Tensors have x along a and y in the plane of a and b, and a Born tensor is that of the atom at its site's listed position, with a row for each direction of the field. An element's sites are numbered in the structure's order.", "The structure's stability wasn't tested in HSE06.", "The remaining notes are on the crystal's structure and ground state.", "The gap in r²SCAN is typically 20 to 30% too narrow, by our tests."], "structure": {"cell": {"a": 9.701, "b": 11.125, "c": 9.554}, "sites": [["La", "4a", 0, 0, 0], ["La", "4a", 0, 0, 0.3452], ["La", "8b", 0.25, 0.25, 0.417], ["La", "8d", 0.1783, 0, 0.6773], ["Si", "8c", 0, 0.2477, 0.1804], ["O", "8c", 0, 0.1543, 0.5406], ["O", "8d", 0.2424, 0, 0.4273], ["N", "8c", 0, 0.1511, 0.8174], ["N", "16e", 0.1403, 0.1514, 0.1787]], "relaxed_in": "r²SCAN", "starting_structure": "a calculated one from the Materials Project"}, "values": {"electronic_permittivity": 5.85, "refractive_index": 2.42, "principal_refractive_indices": [2.411, 2.413, 2.434], "birefringence": 0.024, "reflectance_below_the_gap": 0.172, "electronic_polarisability_Å3_per_formula_unit": 19.0, "electronic_permittivity_tensor": [[5.93, 0, 0], [0, 5.81, 0], [0, 0, 5.82]], "born_charges_e": [{"site": "La1", "mean": 4.06, "tensor": [[3.27, 0, 0], [0, 4.19, 0], [0, 0, 4.73]]}, {"site": "La2", "mean": 4.02, "tensor": [[4.09, 0, 0], [0, 3.8, 0], [0, 0, 4.19]]}, {"site": "La3", "mean": 4.07, "tensor": [[3.99, -0.16, 0], [-0.21, 3.89, 0], [0, 0, 4.33]]}, {"site": "La4", "mean": 4.23, "tensor": [[4.69, 0, -0.18], [0, 4.24, 0], [-0.26, 0, 3.77]]}, {"site": "Si", "mean": 3.16, "tensor": [[3.0, 0, 0], [0, 3.8, 0.36], [0, 0.21, 2.69]]}, {"site": "O1", "mean": -2.74, "tensor": [[-2.25, 0, 0], [0, -2.87, -0.51], [0, -0.65, -3.09]]}, {"site": "O2", "mean": -2.88, "tensor": [[-2.96, 0, -0.21], [0, -2.46, 0], [-0.17, 0, -3.24]]}, {"site": "N1", "mean": -3.35, "tensor": [[-3.24, 0, 0], [0, -3.67, 0.82], [0, 0.8, -3.13]]}, {"site": "N2", "mean": -3.27, "tensor": [[-3.45, 0.39, 0.05], [0.45, -3.46, -0.25], [-0.06, -0.15, -2.89]]}]}, "ground_state": {"method": "r²SCAN", "program": "dft", "energy_above_hull_meV_per_atom": 26, "magnetic_order": "none"}, "run_times": {"this_property": ["HSE06 single point (18 atoms, 16 k-points): 17 s on 16 vCPUs (AMD EPYC).", "HSE06 DFPT permittivity and Born charges with their ground state (18 atoms, 16 k-points, further k-points of its own for the field's response): 70 s on 16 vCPUs (AMD EPYC).", "Together these used 23 vCPU-minutes."]}}